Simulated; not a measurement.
{"formula": "Fe3Sn", "space_group": "Pmmn", "property": "relaxed structure and formation energy", "method": {"name": "r²SCAN", "program": "dft", "known_error": "On magnetic metals in our tests, it missed measured formation enthalpies by 0.08 eV per atom and volumes by 2% on average. Its competing phases and elements may have used any of our builds. Put on one zero, their energies agreed within 0.13 meV per atom in nine of ten, but about one magnetic run in fifty ended in another state."}, "notes": ["A learned potential took the relaxation's first steps, and DFT finished it. No distortion of lower symmetry was looked for, except any that an order of spins or orbitals brings, so the crystal may be unstable against one.", "The values with spin–orbit coupling rest on a further run, with no atom moved and the spins started along c. All the others leave it out.", "The hull is built from a list of measured and predicted phases of these elements, in the same method. Most of those were relaxed by a learned potential and then loosely by DFT, which in a few left the potential's cell as it was.", "In our tests the cohesive energies of 22 transition metals missed by 0.4 eV per atom on average, and a compound carries its elements' errors in proportion.", "The states at the Fermi level are averaged over about 0.1 eV.", "A label such as Fe1 counts that element's sites, in the structure's order.", "The formation energy is relative to ferromagnetic bcc Fe and grey Sn.", "r²SCAN puts the magnetic metals Cr, Fe and Co too low in energy beside many of their compounds, so one that has been made can seem unstable, most of all where that element is among its competing phases. In our tests, the formation energies of CoSb, Co₂P, Zr₂Co, HfCo₂, FeGe, FeSi and Cr₃Si lay about 0.1 to 0.2 eV per atom above measured ones, but those of Pt's alloys with Cr or Fe (CrPt₃, FePt, FePt₃ and Fe₃Pt) lay about as far below. r²SCAN puts grey tin, the reference for Sn, about 0.1 eV per atom too far below white tin, the metal (against the real difference in Mehl et al., arXiv:2010.07168). So a metal's formation energy can be about 0.1 eV too high for each Sn atom, as our fit to measured intermetallics also finds, with a wide scatter. That changes its energy above the hull only where elemental Sn is a competing phase.", "r²SCAN can give a metal moments that are too large, or that the real one lacks, and can choose the wrong order."], "structure": {"origin_choice": 2, "cell": {"a": 4.39, "b": 5.369, "c": 4.805}, "sites": [["Fe", "2a", 0.25, 0.25, 0.2191], ["Fe", "4e", 0.25, 0.5027, 0.6463], ["Sn", "2b", 0.25, 0.75, 0.1428]], "relaxed_in": "r²SCAN", "before_relaxation": {"source": "a calculated one from the Open Quantum Materials Database", "space_group": "Fm-3m", "cell": {"a": 5.991}, "sites": [["Fe", "4a", 0, 0, 0], ["Fe", "8c", 0.25, 0.25, 0.25], ["Sn", "4b", 0.5, 0.5, 0.5]]}}, "values": {"formation_energy_eV_per_atom": 0.115, "energy_above_hull_meV_per_atom": 115, "cohesive_energy_eV_per_atom": 4.2, "band_gap_eV": 0.0, "states_at_fermi_level_per_eV_per_atom": 0.49, "unenhanced_sommerfeld_coefficient_mJ_per_K2_per_mol_of_atoms": 1.17, "density_g_per_cm3": 8.39, "volume_Å3_per_atom": 14.16, "magnetic_order": "ferromagnetic", "kind_of_order_is_decided_in_this_method": true, "net_moment_μB_per_formula_unit": 8.05, "formation_energy_with_spin_orbit_eV_per_atom": 0.116, "band_gap_with_spin_orbit_eV": 0.0, "states_at_fermi_level_with_spin_orbit_per_eV_per_atom": 0.53, "dimensions_of_bonding": 3, "is_polar": false, "nearest_neighbours_Å": {"Fe–Fe": 2.46, "Fe–Sn": 2.71}, "neighbours": {"Fe1": "8 Fe (2 at 2.46, 4 at 2.65 and 2 at 3.07 Å) and 4 Sn (2 at 2.71 and 2 at 2.80 Å) [anticuboctahedron]", "Fe2": "8 Fe (7 at 2.46 to 2.71 and 1 at 3.07 Å) and 4 Sn (1 at 2.73, 1 at 2.76 and 2 at 2.77 Å) [anticuboctahedron]", "Sn": "12 Fe at 2.71 to 2.80 Å [anticuboctahedron]"}, "shortest_distances_of_other_pairs_Å": {"Sn–Sn": 3.73}, "lowest_mixture_of_other_formulas": [{"formula": "Fe", "share_of_atoms": 0.75}, {"formula": "Sn", "share_of_atoms": 0.25}], "energy_above_that_mixture_meV_per_atom": 115}, "measured": ["Measured on Fe3Sn (P63/mmc): net moment 1.7 μB/atom (at 2 K, by SQUID magnetometry, on a single crystal).", "Measured on Fe3Sn (P63/mmc): saturation moment per atom 1.7 μB (single crystal, 2 K, SQUID magnetometry).", "Measured on Fe3Sn (P63/mmc): volume 13.98 Å³/atom (diffraction)."], "notes_on_the_results": {"notes": ["The crystal's relaxation began in space group Fm-3m with 4 atoms in the primitive cell, and didn't keep that symmetry.", "Another structure of this formula, a measured one (COD 1538363) in space group P6_3/mmc, lies 51 meV per atom below the crystal. That structure has a formation energy of 0.064 eV per atom and 14.2 Å³ per atom, and is listed with 8 atoms in its primitive cell. On its own mesh of k-points, that structure's gap is zero in r²SCAN.", "The relaxed crystal is itself among the listed phases, one built by analogy with a form of Ni₃Sn."]}, "run_times": {"relaxation_and_ground_state": ["The learned potential PET-OMat, first guess at the structure, which DFT may not use (4 atoms): 13 s on 4 vCPUs (AMD EPYC).", "r²SCAN single point, 12 runs: from 5 s (4 atoms, 6×6×6 k-mesh, spin-polarised) to 47 s (16 atoms, 128 k-points, spin-polarised, light settings) on 4 vCPUs (AMD EPYC), summing to 3.5 min.", "r²SCAN single point, 4 runs (spin-polarised): from 9 s (8 atoms, 864 k-points) to 23 s (16 atoms, 392 k-points) on 16 vCPUs (AMD EPYC), summing to 72 s.", "r²SCAN relaxation (4 atoms, 9×9×9 k-mesh, spin-polarised, 5 steps): 8 s on 4 vCPUs (AMD EPYC).", "r²SCAN relaxation, 7 runs (spin-polarised): from 10 s (4 atoms, 16×16×16 k-mesh, 5 steps) to 47 s (16 atoms, 392 k-points, 4 steps) on 16 vCPUs (AMD EPYC), summing to 2.9 min.", "r²SCAN single point, 2 runs (8 atoms, 256 k-points, spin-polarised, light settings): 14 to 61 s each on 4 vCPUs (AMD EPYC).", "r²SCAN single point with band energies (8 atoms, 784 k-points, bands at 320 k-points, spin-polarised): 25 s on 16 vCPUs (AMD EPYC).", "r²SCAN single point with density of states (8 atoms, 216 k-points, 1,728-point k-mesh for the density of states, spin-polarised): 16 s on 16 vCPUs (AMD EPYC).", "r²SCAN+SOC single point with density of states (8 atoms, 216 k-points, 1,728-point k-mesh for the density of states): 46 s on 16 vCPUs (AMD EPYC).", "Together these used 1.8 vCPU-hours."]}}